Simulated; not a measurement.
{"formula": "AgGe13Si17P", "space_group": "Pm", "property": "orbital make-up of the electronic states", "method": {"name": "r²SCAN, with Löwdin's projections of the states", "program": "our DFT code", "known_error": "In our tests on 61 crystals, our DFT code and VASP agreed within 0.05 eV on a centre and 1 point on a share nine times in ten, but another choice of orbitals often changes a share by 10 to 60% of itself, and typically moves a centre by 0.1 eV, or by 0.3 for an early metal's d and 0.7 for a metal's p."}, "notes": ["Our DFT code projects the states on free atoms' orbitals, made orthogonal by Löwdin's method, and our own script averages over energy, so counts and shares are approximate.", "A shell's centre is the mean energy of the middle 80% of its filled states, over all its element's atoms, and its marks are the means around their 10% and 90% points. Its count includes its share of the bonds, so a formally empty shell has one too.", "Energies are from the Fermi level, and states are counted down to −12 eV, or −17 for Ge 4s, Ge 4p, Si 3p and P 3p. A shell may have gaps between its marks, so its centre is a mean and needn't be a level. Weight in a distant band can pull a mark far out, and the centre too.", "Densities of states are of both spins, and are converged to about 5%, except beside narrow peaks and in dips. Those at the Fermi level are averaged over about 0.1 eV, so beside a steep edge they take in its tail.", "The rest of the states lies in shells that aren't named, such as most elements' outer s, or in no orbital, as between the atoms. Most metals' empty p shells aren't projected on, so their neighbours' counts and shares take in part of that weight."], "structure": {"cell": {"a": 5.601, "b": 3.924, "c": 30.882, "beta": 90.69}, "sites": [["Ag", "1a", -0.018, 0, -0.0035], ["Ge", "1a", 0.016, 0, 0.6246], ["Ge", "1a", 0.0313, 0, 0.8783], ["Ge", "1a", -0.005, 0, 0.1207], ["Ge", "1a", 0.254, 0, 0.436], ["Ge", "1a", 0.2713, 0, 0.69], ["Ge", "1b", 0.4873, 0.5, 0.1857], ["Ge", "1b", 0.5244, 0.5, 0.939], ["Ge", "1b", 0.515, 0.5, 0.4359], ["Ge", "1b", 0.5305, 0.5, 0.6892], ["Ge", "1b", 0.7367, 0.5, 0.1213], ["Ge", "1b", 0.7524, 0.5, 0.2496], ["Ge", "1b", 0.7692, 0.5, 0.5013], ["Ge", "1b", 0.7857, 0.5, 0.7545], ["Si", "1a", 0.0013, 0, 0.372], ["Si", "1a", 0.0189, 0, 0.5007], ["Si", "1a", 0.0347, 0, 0.7544], ["Si", "1a", 0.0027, 0, 0.2487], ["Si", "1a", 0.2394, 0, 0.1859], ["Si", "1a", 0.2549, 0, 0.311], ["Si", "1a", 0.2723, 0, 0.5623], ["Si", "1a", 0.2845, 0, 0.942], ["Si", "1a", 0.2894, 0, 0.8158], ["Si", "1a", 0.2522, 0, 0.0588], ["Si", "1b", 0.513, 0.5, 0.5634], ["Si", "1b", 0.4977, 0.5, 0.3119], ["Si", "1b", 0.4798, 0.5, 0.0583], ["Si", "1b", 0.5295, 0.5, 0.8168], ["Si", "1b", 0.7668, 0.5, 0.6249], ["Si", "1b", 0.7849, 0.5, 0.878], ["Si", "1b", 0.7594, 0.5, 0.3724], ["P", "1b", 0.7342, 0.5, 0.0044]], "relaxed_in": "r²SCAN", "starting_structure": "a calculated one from the Open Quantum Materials Database"}, "values": {"filled_shells": {"Ag 4d": {"electrons_per_atom": 9.6, "centre_eV": -5.54, "lower_mark_eV": -6.5, "upper_mark_eV": -3.8}, "Ge 4s": {"electrons_per_atom": 1.3, "centre_eV": -9.57, "lower_mark_eV": -12.2, "upper_mark_eV": -5.3}, "Ge 4p": {"electrons_per_atom": 2.7, "centre_eV": -3.97, "lower_mark_eV": null, "upper_mark_eV": -1.6}, "Si 3p": {"electrons_per_atom": 2.7, "centre_eV": -4.11, "lower_mark_eV": null, "upper_mark_eV": -1.7}, "P 3p": {"electrons_per_atom": 3.8, "centre_eV": -3.56, "lower_mark_eV": -7.4, "upper_mark_eV": -0.7}}, "states_at_the_fermi_level_per_eV_per_atom": 0.13, "mean_states_per_eV_per_atom_in_ranges_from_the_fermi_level": {"−1.5 to 0 eV": 0.16, "−0.3 to 0 eV": 0.079, "0 to 0.3 eV": 0.15, "0 to 1.5 eV": 0.19}, "shares_at_the_fermi_level_percent": {"Si 3p": 51, "Ge 4p": 12, "P 3p": 10, "Ag 4d": 7, "Ge 4s": 3, "the rest": 17}, "states_at_the_fermi_level_per_eV_per_atom_of_its_element": {"Ag 4d": 0.28, "Ge 4s": 0.011, "Ge 4p": 0.04, "Si 3p": 0.13, "P 3p": 0.44}}, "ground_state": {"method": "r²SCAN", "program": "our DFT code", "energy_above_hull_meV_per_atom": 62, "magnetic_order": "none"}, "notes_on_the_results": {"notes": ["Part of Ge 4p lies far down, among the s bands, which pull its lower mark down to −9.2 eV, so that isn't given as a value.", "Part of Si 3p lies far down, among the s bands, which pull its lower mark down to −9.2 eV, so that isn't given as a value.", "Within 1.5 eV of the Fermi level the density of states, per eV and atom and averaged over about 0.1 eV, is highest (0.42) at the upper end of that range. Within 1.5 eV of the Fermi level it is lowest (0.059) at −0.30 eV."]}, "run_times": {"this_property": ["Our DFT code, r²SCAN single point with density of states (32 atoms, 189 k-points, 612-point k-mesh for the density of states): 6.7 min on 16 vCPUs (AMD EPYC)."]}}